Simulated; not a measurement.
{"material": "amorphous Si₀.₉La₀.₁O₁.₁₉N₀.₅₁ on GaN", "family": "amorphous insulators on GaN and silicon carbide", "design": {"channel": "GaN", "host": "Si", "guest": "La", "share": 0.1, "nitrogen": 0.3}, "what": "one cell of amorphous Si₀.₉La₀.₁O₁.₁₉N₀.₅₁", "formula": "La4N22O51Si39", "method": "Quenched from the melt with the learned potential PET-MAD, which also gave the vibrations, and relaxed with its cell in r²SCAN (our DFT code). The gap with vibrations is from one snapshot, so its difference from the gap at rest is noisy. A gap is at Γ. It passes over one filled level for every 20 anions, and up to as many empty ones that are spread over fewer than ten atoms. The optical permittivity is from r²SCAN in VASP.", "check_against_measurements": {"summary": "Barriers for holes were compared with 18 photoemission values from three groups, mostly of simple oxides on GaN. A change of insulator within one group's values was 0.63 eV off, against 1.03 eV for predicting no change, but among the metal oxides alone it was hardly better than predicting no change. Barriers for electrons failed the same check (1.6 eV off, no better than no change), and oxynitrides, the interface's own dipole and the other properties are unchecked.", "properties": {"barrier for holes": {"bar": "missed, with an error in a change of 0.63 eV, where 0.5 was allowed and predicting no change gives 1.03", "least_change_taken_as_resolved": "0.65 eV"}}, "failed": {"barrier for electrons": "an error in a change of 1.63 eV, against a bar of 0.50 and 1.60 for predicting no change"}}, "known_limit": "Against 12 measured cases on GaN and SiC, ten of this method's conduction edges were within about 0.8 eV, as often high as low. MgO's was about 3 eV too low, and that of an oxide of Al and Ti 1.5 eV too high. So a change in the barrier for electrons between insulators was no better than predicting none.", "caveats": ["By our own rule, a cell is partly crystallised if its cations' strongest Bragg peak is over half a perfect crystal's. Glassy ones have 0.15 to 0.4 of it, and some lie between.", "The hybrid's gaps of these glasses can miss those of real films by about 2 eV either way. Silica's is 9.9 eV against a measured 8.9 (Afanas'ev and Stesmans, 2000), and MgO's barriers on GaN are 2.3 eV for holes and 0.1 for electrons, against a measured 1.2 and 2.8 (Supardan and colleagues, 2019)."], "quench_ps": 13.8, "partly_crystallised": false, "density_g_cm3": 2.929, "optical_permittivity_zz": 2.855, "gap_ev": {"r2scan": 3.798, "hse06": 5.059, "dielectric_dependent_pbe0": 6.707, "dielectric_dependent_pbe0_with_vibrations": 6.886}, "cations": {"La": {"anions_around": 7.25, "median_bond_angstrom": 2.667}, "Si": {"anions_around": 3.974, "median_bond_angstrom": 1.66}}, "largest_force_left_ev_angstrom": 0.026, "structure_from_learned_potential": {"lattice_angstrom": [[11.687, 0.0, 0.0], [0.0, 11.687, 0.0], [0.0, 0.0, 11.687]], "sites_fractional": [["N", 0.0341, 0.7036, 0.0581], ["O", 0.1046, 0.1084, 0.6582], ["O", 0.3743, 0.6374, 0.4366], ["N", 0.3279, 0.1878, 0.6351], ["Si", 0.3812, 0.6568, 0.9794], ["Si", 0.9982, 0.683, 0.1955], ["Si", 0.4924, 0.4583, 0.5782], ["Si", 0.9522, 0.6118, 0.9755], ["N", 0.6883, 0.3493, 0.3863], ["O", 0.2616, 0.4807, 0.7966], ["O", 0.9846, 0.0289, 0.0829], ["Si", 0.7058, 0.0481, 0.1912], ["O", 0.833, 0.02, 0.4842], ["O", 0.8635, 0.6609, 0.1906], ["Si", 0.0394, 0.8155, 0.616], ["Si", 0.0596, 0.1343, 0.1386], ["Si", 0.7686, 0.4434, 0.3128], ["O", 0.9914, 0.4774, 0.9959], ["O", 0.5557, 0.5355, 0.4816], ["Si", 0.7447, 0.6197, 0.1214], ["O", 0.0353, 0.7903, 0.2709], ["Si", 0.3283, 0.1001, 0.0217], ["O", 0.2033, 0.849, 0.9321], ["Si", 0.735, 0.5776, 0.8541], ["O", 0.0287, 0.854, 0.4841], ["N", 0.3627, 0.4126, 0.5123], ["Si", 0.2624, 0.2734, 0.1209], ["O", 0.8102, 0.0986, 0.9333], ["O", 0.6114, 0.8913, 0.9274], ["O", 0.1725, 0.355, 0.6406], ["N", 0.4129, 0.9949, 0.954], ["O", 0.394, 0.8296, 0.5751], ["O", 0.3289, 0.04, 0.1496], ["Si", 0.1552, 0.2314, 0.3356], ["O", 0.5794, 0.7479, 0.5091], ["O", 0.8372, 0.5861, 0.757], ["N", 0.0053, 0.8987, 0.722], ["O", 0.7515, 0.2201, 0.575], ["O", 0.8069, 0.1482, 0.197], ["Si", 0.3336, 0.8834, 0.8881], ["Si", 0.6461, 0.2864, 0.5018], ["Si", 0.6014, 0.3444, 0.779], ["O", 0.7777, 0.9331, 0.2019], ["Si", 0.1529, 0.1786, 0.899], ["N", 0.627, 0.2136, 0.8397], ["O", 0.8608, 0.3684, 0.2237], ["O", 0.3144, 0.9336, 0.7561], ["N", 0.6422, 0.7085, 0.09], ["Si", 0.9728, 0.6118, 0.7426], ["O", 0.5348, 0.6977, 0.2995], ["Si", 0.5652, 0.7912, 0.8428], ["Si", 0.6902, 0.1718, 0.9632], ["Si", 0.5458, 0.0624, 0.4124], ["O", 0.2428, 0.6417, 0.9708], ["N", 0.0305, 0.6677, 0.8595], ["O", 0.5642, 0.9759, 0.5258], ["O", 0.9912, 0.6803, 0.6238], ["O", 0.0983, 0.3644, 0.3282], ["Si", 0.5308, 0.8527, 0.5812], ["La", 0.1899, 0.7622, 0.3951], ["O", 0.4521, 0.5368, 0.6888], ["Si", 0.0615, 0.3634, 0.0098], ["O", 0.8888, 0.1011, 0.6986], ["Si", 0.2978, 0.5187, 0.4307], ["O", 0.3047, 0.8546, 0.2797], ["O", 0.5635, 0.8595, 0.7167], ["N", 0.5845, 0.3538, 0.6257], ["O", 0.0759, 0.5724, 0.2427], ["Si", 0.2154, 0.1138, 0.576], ["O", 0.2815, 0.4889, 0.293], ["N", 0.9708, 0.2411, 0.0591], ["N", 0.8519, 0.5216, 0.3999], ["Si", 0.1471, 0.411, 0.7639], ["Si", 0.9388, 0.1054, 0.9725], ["O", 0.2819, 0.1356, 0.8752], ["O", 0.6397, 0.0634, 0.3129], ["La", 0.4612, 0.115, 0.7549], ["O", 0.46, 0.3548, 0.8112], ["N", 0.1194, 0.3202, 0.8792], ["O", 0.6411, 0.6781, 0.8278], ["O", 0.4126, 0.6788, 0.1107], ["Si", 0.8237, 0.108, 0.5811], ["Si", 0.835, 0.2696, 0.1363], ["Si", 0.5306, 0.7398, 0.1652], ["La", 0.9289, 0.9554, 0.3193], ["Si", 0.515, 0.6556, 0.4266], ["Si", 0.0111, 0.036, 0.7337], ["N", 0.0691, 0.1314, 0.2783], ["N", 0.1959, 0.2149, 0.471], ["N", 0.5024, 0.8888, 0.1555], ["Si", 0.2808, 0.881, 0.6316], ["Si", 0.1334, 0.7254, 0.9521], ["O", 0.3764, 0.2345, 0.0513], ["N", 0.4227, 0.7672, 0.8866], ["Si", 0.1556, 0.4599, 0.2393], ["N", 0.1712, 0.3891, 0.1086], ["N", 0.6251, 0.0763, 0.0643], ["O", 0.7052, 0.5135, 0.2053], ["O", 0.436, 0.5431, 0.9228], ["N", 0.0382, 0.0944, 0.8684], ["La", 0.9899, 0.4691, 0.4929], ["Si", 0.2788, 0.3032, 0.5621], ["O", 0.184, 0.7842, 0.6242], ["O", 0.2447, 0.9823, 0.5431], ["O", 0.0328, 0.4843, 0.7274], ["Si", 0.3911, 0.9495, 0.2351], ["O", 0.739, 0.2829, 0.0365], ["O", 0.2713, 0.2489, 0.2558], ["Si", 0.5427, 0.9574, 0.0305], ["Si", 0.3998, 0.4806, 0.8058], ["O", 0.4294, 0.0236, 0.3494], ["O", 0.1736, 0.5612, 0.4714], ["O", 0.6714, 0.4541, 0.8303], ["O", 0.5495, 0.1839, 0.4783], ["N", 0.1789, 0.1609, 0.0515], ["N", 0.8072, 0.5953, 0.981]]}, "structure_after_r2scan": {"lattice_angstrom": [[11.745, -0.347, -0.112], [-0.347, 11.643, 0.388], [-0.112, 0.388, 11.529]], "sites_fractional": [["N", 0.0425, 0.7024, 0.056], ["O", 0.1296, 0.0762, 0.6779], ["O", 0.3805, 0.6393, 0.4317], ["N", 0.336, 0.1882, 0.6418], ["Si", 0.3846, 0.6531, 0.9807], ["Si", 0.0044, 0.6773, 0.1966], ["Si", 0.4928, 0.4567, 0.5762], ["Si", 0.9574, 0.6102, 0.9739], ["N", 0.7178, 0.3418, 0.4084], ["O", 0.2651, 0.4921, 0.7825], ["O", 0.963, 0.0305, 0.0901], ["Si", 0.6997, 0.0542, 0.2037], ["O", 0.8306, 0.0265, 0.4721], ["O", 0.8672, 0.6749, 0.1858], ["Si", 0.026, 0.8318, 0.6227], ["Si", 0.0434, 0.1355, 0.1466], ["Si", 0.7809, 0.4465, 0.3166], ["O", 0.9931, 0.4745, 0.991], ["O", 0.5627, 0.5356, 0.477], ["Si", 0.7486, 0.6253, 0.1193], ["O", 0.0441, 0.7781, 0.2788], ["Si", 0.3432, 0.0988, 0.0076], ["O", 0.2186, 0.8491, 0.9271], ["Si", 0.7385, 0.582, 0.8539], ["O", 0.0368, 0.8749, 0.4869], ["N", 0.3609, 0.4144, 0.514], ["Si", 0.2566, 0.2634, 0.1217], ["O", 0.7991, 0.1132, 0.9278], ["O", 0.624, 0.9037, 0.9259], ["O", 0.1713, 0.3464, 0.6458], ["N", 0.4319, 0.0076, 0.9416], ["O", 0.3814, 0.808, 0.59], ["O", 0.3176, 0.0181, 0.1263], ["Si", 0.1521, 0.2212, 0.3413], ["O", 0.5723, 0.7538, 0.5121], ["O", 0.8426, 0.5807, 0.7603], ["N", 0.9622, 0.9071, 0.7147], ["O", 0.7078, 0.1728, 0.5933], ["O", 0.8059, 0.1528, 0.2038], ["Si", 0.3502, 0.8899, 0.888], ["Si", 0.6398, 0.2775, 0.5092], ["Si", 0.5901, 0.3504, 0.7851], ["O", 0.7551, 0.9334, 0.2225], ["Si", 0.144, 0.1752, 0.9089], ["N", 0.6167, 0.2193, 0.8445], ["O", 0.8629, 0.3742, 0.2238], ["O", 0.3368, 0.942, 0.7519], ["N", 0.6451, 0.7096, 0.0814], ["Si", 0.9776, 0.6115, 0.7374], ["O", 0.5537, 0.7015, 0.2984], ["Si", 0.5775, 0.7956, 0.8512], ["Si", 0.6863, 0.1819, 0.9672], ["Si", 0.5271, 0.0676, 0.4047], ["O", 0.2464, 0.6379, 0.9704], ["N", 0.0378, 0.668, 0.8546], ["O", 0.5354, 0.9775, 0.5244], ["O", 0.9857, 0.6923, 0.6188], ["O", 0.1005, 0.3532, 0.327], ["Si", 0.5181, 0.8467, 0.5853], ["La", 0.1885, 0.7643, 0.4147], ["O", 0.4642, 0.5405, 0.6812], ["Si", 0.0654, 0.3637, 0.0082], ["O", 0.9162, 0.1349, 0.6635], ["Si", 0.2977, 0.5212, 0.4283], ["O", 0.3061, 0.8344, 0.278], ["O", 0.5663, 0.8628, 0.7165], ["N", 0.5769, 0.346, 0.6282], ["O", 0.0733, 0.559, 0.2345], ["Si", 0.2276, 0.1054, 0.5839], ["O", 0.281, 0.4908, 0.2923], ["N", 0.9625, 0.2457, 0.0604], ["N", 0.872, 0.5293, 0.3928], ["Si", 0.1494, 0.4142, 0.7597], ["Si", 0.9259, 0.1113, 0.9731], ["O", 0.2646, 0.1211, 0.8863], ["O", 0.6325, 0.0772, 0.3203], ["La", 0.4987, 0.1095, 0.7125], ["O", 0.4528, 0.3612, 0.8152], ["N", 0.1209, 0.3214, 0.8796], ["O", 0.6531, 0.6883, 0.8277], ["O", 0.4199, 0.6621, 0.1147], ["Si", 0.8195, 0.107, 0.5702], ["Si", 0.8357, 0.2773, 0.1369], ["Si", 0.537, 0.7358, 0.16], ["La", 0.9218, 0.9348, 0.3208], ["Si", 0.5202, 0.6584, 0.4254], ["Si", 0.0048, 0.0409, 0.732], ["N", 0.0583, 0.1219, 0.2882], ["N", 0.1923, 0.2095, 0.4808], ["N", 0.4994, 0.8817, 0.1463], ["Si", 0.2837, 0.8821, 0.6395], ["Si", 0.1423, 0.7235, 0.9494], ["O", 0.3703, 0.2317, 0.0523], ["N", 0.4339, 0.7733, 0.8939], ["Si", 0.1576, 0.4551, 0.2343], ["N", 0.1771, 0.3875, 0.107], ["N", 0.6254, 0.082, 0.0715], ["O", 0.7081, 0.5148, 0.2104], ["O", 0.4365, 0.5477, 0.9188], ["N", 0.0225, 0.0973, 0.8693], ["La", 0.9873, 0.4449, 0.4888], ["Si", 0.2762, 0.301, 0.5696], ["O", 0.1679, 0.8059, 0.6551], ["O", 0.2665, 0.9839, 0.5384], ["O", 0.0393, 0.4894, 0.7175], ["Si", 0.387, 0.9353, 0.2207], ["O", 0.7385, 0.293, 0.0358], ["O", 0.2679, 0.2359, 0.26], ["Si", 0.5512, 0.9619, 0.0258], ["Si", 0.4019, 0.4875, 0.8011], ["O", 0.4215, 0.0214, 0.3269], ["O", 0.1768, 0.5586, 0.4717], ["O", 0.6635, 0.4622, 0.8306], ["O", 0.5275, 0.1888, 0.4693], ["N", 0.159, 0.1658, 0.0606], ["N", 0.8114, 0.5967, 0.9832]]}, "run_times": ["r²SCAN and HSE06 on the channel's crystal in our DFT code (4 atoms): 11 s on 16 vCPUs (Intel Xeon).", "melt, quench and vibrations of the glass with PET-MAD, 6 runs (116 atoms): 2,713 to 3,152 s each on 4 vCPUs (AMD EPYC).", "r²SCAN relaxation of the glass in our DFT code, 6 runs (116 atoms): 167 to 418 s each on 16 vCPUs (AMD EPYC, Intel Xeon).", "levels of the glass in our DFT code, once with HSE06 and twice with dielectric-dependent PBE0, 6 runs (116 atoms): 195 to 285 s each on 16 vCPUs (AMD EPYC).", "melt and quench of the insulator on the channel with PET-MAD, 10 runs (305 atoms): 1,014 to 4,996 s each on 16 vCPUs (AMD EPYC, Intel Xeon).", "r²SCAN relaxation of the stack in our DFT code, 10 runs (395 atoms): 495 to 1,679 s each on 16 vCPUs (AMD EPYC, Intel Xeon)."]}